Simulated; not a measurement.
{"formula": "Y8Ge3AsS4", "space_group": "R-3m", "property": "Bader charges", "method": {"name": "r²SCAN, with Bader's analysis of the density", "program": "our DFT code", "known_error": "In our tests on over 100 crystals, our DFT code's and VASP's mean charges of an element differed by 0.01 e in the median, and by about 0.3 e at most, in perchlorates, where our DFT code's match a calculation with all the electrons."}, "notes": ["A Bader charge is not an oxidation state: in a salt it's usually smaller, and in an alloy it also counts how the atoms share the space.", "Our own script averages the atoms' charges, and gives any maximum of the density on a bond between two like atoms of a non-metal or metalloid to those atoms.", "Electrons between the atoms, as in an electride, count as an atom's unless the density has a maximum there."], "structure": {"cell": {"a": 8.115, "c": 19.773}, "sites": [["Y", "6c", 0, 0, 0.2488], ["Y", "18h", 0.1653, 0.8347, 0.0849], ["Ge", "9d", 0.5, 0, 0.5], ["As", "3b", 0, 0, 0.5], ["S", "3a", 0, 0, 0], ["S", "9e", 0.5, 0, 0]], "relaxed_in": "r²SCAN", "starting_structure": "a calculated one from the Alexandria database"}, "values": {"mean_charges_e": {"Y": 1.78, "Ge": -2.06, "As": -1.89, "S": -1.55}, "mean_basin_volumes_Å3": {"Y": 15.7, "Ge": 33.4, "As": 32.7, "S": 29.3}}, "ground_state": {"method": "r²SCAN", "program": "our DFT code", "energy_above_hull_meV_per_atom": 17, "magnetic_order": "none"}, "run_times": {"this_property": ["Our DFT code, r²SCAN single point with Bader charges (16 atoms, 676 k-points): 23 s on 16 vCPUs (AMD EPYC)."]}}